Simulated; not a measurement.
{"formula": "V4Fe3Ru2", "space_group": "P-3m1", "property": "magnetic moments under pressure", "method": {"name": "r²SCAN, from cells of slightly less and more volume with the shape and atoms relaxed, at 0 K", "program": "dft", "known_error": "In our tests of r²SCAN on three strongly magnetic metals, the net moment's fall with pressure was within 12% of the measured one in two of them, but three times too small in YFe₂, and in 29 crystals whose d ln m/d ln V was 1 or more, another meta-GGA found no magnetic order in half, and typically differed by a factor of two in the rest."}, "notes": ["The remaining notes are on the crystal's structure and ground state.", "r²SCAN puts the magnetic metals Cr, Fe and Co too low in energy beside many of their compounds, so one that has been made can seem unstable, most of all where that element is among its competing phases.", "r²SCAN can give a metal moments that are too large, or that the real one lacks, and can choose the wrong order."], "values": {"log_moment_slope_with_log_volume": 2.47, "hydrostatic_bulk_modulus_GPa": 198}, "structure": {"cell": {"a": 4.148, "c": 7.735}, "sites": [["V", "2c", 0, 0, 0.3379], ["V", "2d", "1/3", "2/3", 0.1094], ["Fe", "1a", 0, 0, 0], ["Fe", "2d", "1/3", "2/3", 0.4435], ["Ru", "2d", "1/3", "2/3", 0.78]], "relaxed_in": "r²SCAN", "starting_structure": "a calculated one from the Alexandria database"}, "ground_state": {"method": "r²SCAN", "program": "dft", "energy_above_hull_meV_per_atom": 116, "magnetic_order": "ferrimagnetic"}, "notes_on_the_results": {"notes": ["With 2% less and more volume (steps of 0.02 in ln V), and the shape and atoms relaxed, in the same magnetic order, the pressure changes by +4.17 and −3.75 GPa, which is a bulk modulus of 198 GPa. Each 1% of volume changes a by 0.33% and c by 0.34%.", "The integral of the spin density's size, which is 1.30 μB per atom, changes by −4.75% when squeezed and by +5.12% when stretched, so d ln m/d ln V is 2.47. The net moment changes by +0.022 and −0.052 μB per formula unit."]}, "run_times": {"this_property": ["r²SCAN relaxation in a fixed cell, 5 runs (9 atoms, 972 k-points, spin-polarised): from 19 s (3 steps) to 47 s (4 steps) on 16 vCPUs (Intel Xeon), summing to 2.6 min."]}}